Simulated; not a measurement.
{"step": "Ru(C6H6)(chd)* → Ru(C6H6)* + chd*", "covered_by": "NH*, 12 in the cell, or 7.5 a nm²", "abbreviations": {"chd": "1,3-cyclohexadiene, C6H8", "C6H6": "benzene, C6H6"}, "face": "Ru(0001)", "about": "Part of a network of reactions for the thermal atomic layer deposition of Ru on itself. The slab was cut from the crystal at rev-vdW-DF2's lattice (a = 2.711, c = 4.276 Å), and is 6.4 Å thick, with its lowest 50% of atoms held. In rev-vdW-DF2's tests of this slab with Cl, CO and an adatom, a finer k-mesh than the energies' moved an energy of adsorption by up to 0.01 eV (0.5%), a wider cell (where the site was the same) by 0.01 eV (0.6%), and more held layers by 0.07 eV (3.3%), where the percentages are of those energies' mean size.", "method": "Plane-wave PAW DFT in our DFT code. rev-vdW-DF2 made the structures and vibrations, from starts that learned potentials proposed, and r²SCAN+rVV10, optB88-vdW and RPBE are single points on those structures. optB88-vdW is close kin to rev-vdW-DF2, so their agreement shows little. RPBE has no dispersion, so it binds large fragments too weakly, to the slab and to each other. A star marks what is adsorbed. Energies are electronic, with no zero-point energy unless they say so. PET-MAD ran with D3 dispersion. The slab is Ru100, with its lowest 50 atoms held, in a cell of 1.59 nm² by 27.5 Å, with a dipole correction. Its k-mesh is 2×2 shifted for structures and 3×3 shifted for energies, which are extrapolated from a Gaussian smearing of 0.2 eV. Each energy had a search for lower electronic states. rev-vdW-DF2's also tested for a magnet, and the other methods have spin only where it found one. In a bond or a structure the slab's atoms are marked (s) and the layer's (l), and z is from the slab's highest atom under the layer alone. Atoms count as bonded within 1.22 times the sum of their covalent radii plus 0.1 Å, and hollows of different stacking aren't told apart. Wavenumbers are with the slab held still, so by the reduced mass the stretch of a bond to one of its atoms is too low, by up to about half where that atom is much the lighter. The layer is held still too, so the stretch of a heavy atom's bond to one of its light atoms can be several times too low. The layer's copies are spectators, and whatever the equation names is added to them. Every structure has that same count, which stay whole on the slab but are arranged anew, and its energy is taken against the layer alone, as its own search arranged it, which needn't be the lowest way. What is added can squeeze the spectators into the rest of a small cell, which can cost more than on a wide face at this coverage. Only a metal atom that is added, bare or in a complex, may bond to spectators, and not if one of its ligands is their like. Any other bond to one counts as another species, and so as another step. Whether such a layer would form, or last at a process's temperature, isn't tested here. Each reactant and product is at its lowest found, in a cell of its own with the whole layer. But Ru(C6H6)(chd)* was sought by landing the free molecule, so a lower form may lie behind a barrier. A path may pass through such a form, and the values still count from the given one.", "the_layer_alone_in_rev-vdW-DF2": {"copies_by_their_bonds": {"N to 3 Ru": 12}}, "search": "The learned potential PET-MAD began 64 scans, and refined the lowest. DFT tried 4 of its lowest paths, and a lower one may exist. Moves between sites, of the spectators too, are taken to be faster than the step.", "known_errors": ["Against 15 barriers of small molecules on Ru, Rh, Ir and NiAl, derived from measurements (three are those of functionals that match molecular beams, one of them RPBE), the mean absolute error was 0.41 eV (46% of the mean size) in rev-vdW-DF2, 0.50 (55%) in r²SCAN+rVV10, 0.35 (39%) in optB88-vdW and 0.16 (18%) in RPBE. On average rev-vdW-DF2 put the 7 from the gas 0.56 eV (77%) too low, the 5 splittings on the surface 0.29 eV (31%) too low and the 3 recombinations 0.28 eV (22%) too high. In rev-vdW-DF2, 29 differences between them of over 0.2 eV (0.87 on average) were 58% off, and 86% had the right sign. So rev-vdW-DF2 missed our pass mark (0.2 eV and 25%, with differences under 50% off and 85% right in sign). RPBE met it. Trends between faces are barely tested. No measured case had a halogen, a precursor or a large ligand, or was on Mo or a silicide.", "In all 26 whole reactions that were checked against tabulated enthalpies (of metal halides, carbonyls and RuO₄), all four methods put the way from the gaseous precursor to the film too far uphill, by a mean 1.6 to 1.9 eV a molecule (47% to 57% of the mean size). Their spread doesn't show this error, and how it's shared among the steps is unknown.", "That check is of clean faces. Among spectators only two values were checked, water's binding among O on Ru and CO's barrier to burning among O on Rh (with 0.44 of a layer, against the measured 0.5), and the mean absolute error was 0.18 eV (20% of the mean size) in rev-vdW-DF2, 0.33 (37%) in r²SCAN+rVV10, 0.18 (21%) in optB88-vdW and 0.27 (30%) in RPBE. These are too few for a pass.", "A lower arrangement may exist. A fragment that is no step's reactant has seldom had such a start.", "Of 161 random states and tops on covered faces, a search twice as long from another seed found one lower by over 0.1 eV for 29 (18%), by 1.12 eV at most, and only a higher one for 25. It found one for 1 of the 2 that had none.", "In 14 random cases with no spin in the narrower cells, VASP's r²SCAN+rVV10 gave the saddles' heights over their two ends within 0.008 eV of this program's on average (1.0% of their mean size), and 0.04 eV at worst."], "outcome": "The top is a saddle that was converged on DFT's forces, with a negative curvature along its mode. DFT relaxations from its two sides gave the structures before and after it. Those could stop at 0.05 eV/Å, so either may be a shelf and no true minimum. It's the highest point of a path of several stages, not all of which DFT followed.", "top_above_the_reactants_eV": {"covered": {"rev-vdW-DF2": 2.21, "r²SCAN+rVV10": 2.26, "optB88-vdW": 2.12, "RPBE": 2.79, "range": "0.67 eV, 29% of their mean size (0.14 eV without RPBE)"}}, "top_above_the_free_molecule_eV": {"covered": {"rev-vdW-DF2": 1.37, "r²SCAN+rVV10": 1.16, "optB88-vdW": 1.08, "RPBE": 3.11, "range": "2.03 eV, 121% of their mean size (0.29 eV without RPBE)", "signs": "agree"}}, "rates": {"about": "By transition-state theory, at kT/h over the highest in free energy of the top and the two sides, with no tunnelling, diffusion or count of equivalent paths. Where two fragments meet, a constant is per site, and is to be multiplied by both coverages. The adsorbate's atoms vibrate harmonically on a rigid slab, with imaginary modes and those under 50 cm⁻¹ raised to that, which understates the entropy of what is loosely bound. They leave out the layer's own vibrations and the entropy of its arrangements. The products apart have no energy here, so no rise to them is counted.", "°C": [200, 300, 400], "forward": {"rev-vdW-DF2_zero_point_change_to_the_top_eV": -0.09, "rev-vdW-DF2_prefactor_over_the_top_at_300_°C_per_s": "9.1e+12", "log10_rate_constant_per_s": {"rev-vdW-DF2": [-9.7, -5.7, -2.8], "r²SCAN+rVV10": [-10.2, -6.1, -3.2], "optB88-vdW": [-8.8, -4.9, -2.2], "RPBE": [-15.9, -10.8, -7.2], "range": [7.1, 5.9, 5.0], "range_without_RPBE": [1.4, 1.2, 1.0]}}, "from_the_gas": {"about": "Of an ideal gas that is trapped at every collision, and then either leaves or takes this step, on 15 sites a nm². It assumes a free way to where the path begins, which may be a ready hole in the layer, so the real chance may be orders of magnitude lower.", "collisions_per_site_and_s_at_10_Pa": [5000.0, 4600.0, 4200.0], "log10_chance_per_collision_if_the_way_in_is_free": {"rev-vdW-DF2": [-19.1, -16.4, -14.5], "r²SCAN+rVV10": [-16.8, -14.5, -12.9], "optB88-vdW": [-16.0, -13.8, -12.3], "RPBE": [-37.6, -31.7, -27.5], "range": [21.6, 17.9, 15.2], "range_without_RPBE": [3.1, 2.6, 2.2]}}}, "in_rev-vdW-DF2": {"apart": {"Ru(C6H6)(chd)*": "it lies clear of the slab"}, "along_the_path": {"before": {"eV_against_the_top_on_the_structures_mesh": -1.25, "parting_Ru1–C4_Å": 2.17, "bonded": "no bond to the slab; Ru to a spectator's N"}, "top": {"eV_against_the_top_on_the_structures_mesh": 0.0, "parting_Ru1–C4_Å": 2.47, "bonded": "Ru to 1 Ru; Ru to a spectator's N"}, "after": {"eV_against_the_top_on_the_structures_mesh": -1.96, "parting_Ru1–C4_Å": 4.44, "bonded": "Ru to 3 Ru; Ru to a spectator's N"}}, "at_the_top": {"bonds_to_the_slab_Å": {"Ru1–Ru(s)": [3.01]}, "own_bonds_Å": {"Ru1–C4": 2.47, "C2–C4": 1.47, "C4–C6": 1.38, "C6–C8": 1.5, "C8–C11": 1.54, "C2–C14": 1.35, "C11–C14": 1.51, "Ru1–C16": 2.26, "Ru1–C18": 2.26, "C16–C18": 1.42, "Ru1–C20": 2.27, "C18–C20": 1.42, "Ru1–C22": 2.23, "C20–C22": 1.42, "Ru1–C24": 2.17, "C22–C24": 1.42, "Ru1–C26": 2.18, "C16–C26": 1.42, "C24–C26": 1.43}, "bader_charge_e": 0.38, "bader_charges_e": {"Ru1": 0.73, "C2": -0.04, "C4": -0.13, "C6": -0.07, "C8": 0.05, "C11": 0.05, "C14": -0.06, "C16": -0.09, "C18": -0.09, "C20": -0.09, "C22": -0.07, "C24": -0.08, "C26": -0.09}, "work_function_eV": {"the_layer_alone": 3.21, "with_it": 2.92}, "wavenumbers_cm-1": "70i 39 49 55 64 74 89 115 119 131 147 165 217 279 290 309 340 385 399 473 513 557 569 578 585 654 719 736 765 824 830 841 851 882 890 910 919 930 949 963 974 984 986 989 994 1051 1114 1115 1126 1131 1142 1156 1228 1293 1306 1308 1345 1375 1385 1408 1411 1416 1431 1471 1476 1500 1614 2831 2843 2881 2941 2962 2992 3006 3035 3061 3064 3067 3069 3087 3100", "to_the_nearest_spectators_Å": ["Ru1–N(l) 2.01", "H7–H(l) 2.13", "H19–H(l) 2.16"]}}, "notes": ["Ru(C6H6)(chd)* is bound differently on the clean face (C to 1 Ru (×3)), so the two faces' values are of unlike states.", "The clean face's top is no saddle.", "The two faces' tops are bound in unlike ways, so their difference includes a change of path.", "In RPBE the reactant lies above the free molecule at this structure, so barriers and rates from that state mean little there."], "run_times": ["a search for a fragment's layers with the learned potential PET-MAD (162 atoms): 2,599 s on 16 vCPUs (AMD EPYC).", "anneals by molecular dynamics, and relaxations with a learned potential, and not DFT (124 atoms): 93 s on one shared H100.", "relaxations with a learned potential, and not DFT (124 atoms): 1 s on one shared H100.", "rev-vdW-DF2 relaxation of a slab in our DFT code, 4 runs (124 atoms): 105 to 121 s each on 16 vCPUs (AMD EPYC).", "rev-vdW-DF2 single point on a slab in our DFT code, with a search for lower electronic states, 3 runs (124 atoms): 66 to 900 s each on 16 vCPUs (AMD EPYC).", "a search for a fragment's poses with the learned potential PET-MAD (127 atoms): 364 s on 16 vCPUs (AMD EPYC).", "a search for a step's saddles with the learned potential PET-MAD, 2 runs (127 to 151 atoms): 5,656 to 8,704 s each on 16 vCPUs (AMD EPYC).", "a search for a fragment's poses among spectators with the learned potential PET-MAD (151 atoms): 615 s on 16 vCPUs (AMD EPYC).", "rev-vdW-DF2 search for a saddle and its ends in our DFT code, with the learned potential PET-MAD choosing the steps (151 atoms): 17,714 s on 16 vCPUs (AMD EPYC).", "r²SCAN+rVV10 single point on a slab in our DFT code, with a search for lower electronic states, 2 runs (124 to 151 atoms): 358 to 644 s each on 16 vCPUs (AMD EPYC, Intel Xeon).", "optB88-vdW single point on a slab in our DFT code, with a search for lower electronic states, 2 runs (124 to 151 atoms): 111 to 253 s each on 16 vCPUs (AMD EPYC).", "RPBE single point on a slab in our DFT code, with a search for lower electronic states, 2 runs (124 to 151 atoms): 78 to 121 s each on 16 vCPUs (AMD EPYC).", "a run of our DFT code that needed more memory (151 atoms): 645 s on 16 vCPUs (Intel Xeon).", "rev-vdW-DF2 single point on a slab in our DFT code, with a search for lower electronic states (151 atoms): 774 s on 32 vCPUs (AMD EPYC).", "rev-vdW-DF2 force constants of an adsorbate by finite differences in our DFT code, 5 runs (151 atoms): 1,526 to 9,693 s each on 16 vCPUs (AMD EPYC, Intel Xeon)."]}